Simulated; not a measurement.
{"formula": "SrCaN4", "space_group": "C2", "property": "a calculation that gave no result", "of": {"calculation": "the phonons' Boltzmann equation", "settings": {"functional": "r2SCAN", "temperature": 300, "grain": 100}}, "method": {"name": "the phonons' Boltzmann equation, for the crystal as relaxed in r²SCAN", "program": "dft"}, "caution": "The crystal's structure or ground state is in some doubt; see the notes after the results.", "structure": {"cell": {"a": 6.417, "b": 4.1, "c": 6.689, "beta": 105.2}, "sites": [["Sr", "2a", 0, 0, 0], ["Ca", "2b", 0, 0.6057, 0.5], ["N", "4c", 0.1999, 0.1756, 0.6834], ["N", "4c", 0.2022, 0.4455, 0.2113]], "relaxed_in": "r²SCAN", "starting_structure": "a calculated one from the Open Quantum Materials Database"}, "ground_state": {"method": "r²SCAN", "program": "dft", "energy_above_hull_meV_per_atom": 27, "magnetic_order": "antiferromagnetic"}, "notes_on_the_results": {"notes": ["The conductivity isn't settled, since in 2 of the first 2 pairs of displaced supercells the electrons settled with other magnetic moments than the crystal's at rest. The supercells have other k-points and another smearing than the ground state, which can change a metal's moments too.", "The remaining notes are on the crystal's structure and ground state.", "Only some starts reach its moments, and DFT often gives such a metal moments that the real one lacks, so this one's may not be real."]}, "run_times": {"this_calculation": ["Drawing of randomly displaced supercells: 1 s on 4 vCPUs (AMD EPYC).", "r²SCAN single point, 4 runs (spin-polarised): from 62 s (36 atoms, 36 k-points) to 2.2 min (60 atoms, 3×3×3 k-mesh) on 16 vCPUs (AMD EPYC), summing to 6.4 min.", "Together these used 1.7 vCPU-hours."]}}